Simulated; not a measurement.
{"series": "Ions by the loss of X from GeCl2X, in the gas", "what_changes": "the ligand X", "about": "These values are gathered from the members' own records, and the series may have further members that aren't given here. A pair of members is compared in the methods that have both. The methods disagree on it if two put it in opposite orders, each by more than any stated margin, and it's otherwise too close to tell if one is within that margin. Signs are counted likewise. A percentage is null where the mean size is within the margin. Agreement between methods doesn't show that they're right.", "quantities": [{"quantity": "the threshold at 0 K of dissociative attachment, with the electron on what is lost, in eV", "methods_and_checks": ["A threshold is the least energy that an electron has to bring for the parts at rest, with no barrier or resonance calculated, and a negative one means that the step gives out energy. Single points in PySCF, in a triple-zeta basis with diffuse functions (quadruple zeta for CCSD(T)), on ωB97X-D3(BJ) structures, with a shared spin–orbit shift and, unless the value is vertical, zero-point energy. A member may never have been made. Each ion has the lowest form that any start reached. Other isomers weren't searched for, and may lie lower. Thresholds of attachment aren't checked against measurements."], "members": [{"member": "e⁻ + GeHCl2 → GeCl2 + H⁻ (X = H)", "ωB97M-V": 0.47, "PBE0-D3(BJ)": 0.71, "r²SCAN-D4": 0.72, "B2GP-PLYP-D3(BJ)": 0.73, "CCSD(T)": 0.57}, {"member": "e⁻ + GeMeCl2 → GeCl2 + CH3⁻ (X = Me)", "ωB97M-V": 1.16, "PBE0-D3(BJ)": 1.39, "r²SCAN-D4": 1.37, "B2GP-PLYP-D3(BJ)": 1.29, "CCSD(T)": 1.2}, {"member": "e⁻ + GeEtCl2 → GeCl2 + C2H5⁻ (X = Et)", "ωB97M-V": 1.36, "PBE0-D3(BJ)": 1.59, "r²SCAN-D4": 1.56, "B2GP-PLYP-D3(BJ)": 1.51, "CCSD(T)": 1.41}, {"member": "e⁻ + GeFCl2 → GeCl2 + F⁻ (X = F)", "ωB97M-V": -0.23, "PBE0-D3(BJ)": -0.08, "r²SCAN-D4": 0.05, "B2GP-PLYP-D3(BJ)": -0.2, "CCSD(T)": -0.17}, {"member": "e⁻ + GeCl3 → GeCl2 + Cl⁻ (X = Cl)", "ωB97M-V": -1.7, "PBE0-D3(BJ)": -1.49, "r²SCAN-D4": -1.45, "B2GP-PLYP-D3(BJ)": -1.6, "CCSD(T)": -1.64}, {"member": "e⁻ + GeCl2Br → GeCl2 + Br⁻ (X = Br)", "ωB97M-V": -1.97, "PBE0-D3(BJ)": -1.75, "r²SCAN-D4": -1.71, "B2GP-PLYP-D3(BJ)": -1.84, "CCSD(T)": -1.94}, {"member": "e⁻ + GeCl2I → GeCl2 + I⁻ (X = I)", "ωB97M-V": -2.28, "PBE0-D3(BJ)": -2.03, "r²SCAN-D4": -2.01, "B2GP-PLYP-D3(BJ)": -2.08, "CCSD(T)": -2.23}, {"member": "e⁻ + GeCl2(NH2) → GeCl2 + NH2⁻ (X = NH2, amido)", "ωB97M-V": 0.9, "PBE0-D3(BJ)": 1.12, "r²SCAN-D4": 1.14, "B2GP-PLYP-D3(BJ)": 0.98, "CCSD(T)": 0.9}, {"member": "e⁻ + GeCl2(NMe2) → GeCl2 + NMe2⁻ (X = NMe2, dimethylamido)", "ωB97M-V": 0.68, "PBE0-D3(BJ)": 0.85, "r²SCAN-D4": 0.86, "B2GP-PLYP-D3(BJ)": 0.85, "CCSD(T)": 0.78}, {"member": "e⁻ + GeCl2(NEtMe) → GeCl2 + NEtMe⁻ (X = NEtMe, ethylmethylamido)", "ωB97M-V": 0.56, "PBE0-D3(BJ)": 0.74, "r²SCAN-D4": 0.73, "B2GP-PLYP-D3(BJ)": 0.72, "CCSD(T)": 0.66}, {"member": "e⁻ + GeCl2(NEt2) → GeCl2 + NEt2⁻ (X = NEt2, diethylamido)", "ωB97M-V": 0.47, "PBE0-D3(BJ)": 0.65, "r²SCAN-D4": 0.62, "B2GP-PLYP-D3(BJ)": 0.65}, {"member": "e⁻ + GeCl2(OH) → GeCl2 + OH⁻ (X = OH, hydroxo)", "ωB97M-V": 0.43, "PBE0-D3(BJ)": 0.61, "r²SCAN-D4": 0.69, "B2GP-PLYP-D3(BJ)": 0.47, "CCSD(T)": 0.44}, {"member": "e⁻ + GeCl2(OMe) → GeCl2 + OCH3⁻ (X = OMe, methoxo)", "ωB97M-V": 0.12, "PBE0-D3(BJ)": 0.24, "r²SCAN-D4": 0.31, "B2GP-PLYP-D3(BJ)": 0.25, "CCSD(T)": 0.21}, {"member": "e⁻ + GeCl2(OEt) → GeCl2 + OEt⁻ (X = OEt, ethoxo)", "ωB97M-V": 0.04, "PBE0-D3(BJ)": 0.16, "r²SCAN-D4": 0.2, "B2GP-PLYP-D3(BJ)": 0.16, "CCSD(T)": 0.11}, {"member": "e⁻ + GeCl2(OiPr) → GeCl2 + OiPr⁻ (X = OiPr, isopropoxo)", "ωB97M-V": -0.02, "PBE0-D3(BJ)": 0.11, "r²SCAN-D4": 0.14, "B2GP-PLYP-D3(BJ)": 0.1, "CCSD(T)": 0.05}, {"member": "e⁻ + GeCl2(OtBu) → GeCl2 + OtBu⁻ (X = OtBu, tert-butoxo)", "ωB97M-V": -0.08, "PBE0-D3(BJ)": 0.07, "r²SCAN-D4": 0.09, "B2GP-PLYP-D3(BJ)": 0.06}], "agreement": {"margin": 0.05, "all methods": {"on_each_member's_sign": {"agree": 12, "disagree": 1, "too_close_to_tell": 3}, "on_each_pair's_order": {"agree": 112, "disagree": 1, "too_close_to_tell": 7}}, "PBE0-D3(BJ) against ωB97M-V": {"on_each_member's_sign": {"agree": 13, "disagree": 1, "too_close_to_tell": 2}, "on_each_pair's_order": {"agree": 114, "disagree": 0, "too_close_to_tell": 6}, "mean_difference": 0.186, "mean_absolute_difference_as_percent_of_the_mean_size": 23.9, "mean_absolute_difference_in_changes_between_members_as_percent_of_their_mean_size": 4.4}, "r²SCAN-D4 against ωB97M-V": {"on_each_member's_sign": {"agree": 12, "disagree": 1, "too_close_to_tell": 3}, "on_each_pair's_order": {"agree": 113, "disagree": 0, "too_close_to_tell": 7}, "mean_difference": 0.212, "mean_absolute_difference_as_percent_of_the_mean_size": 27.3, "mean_absolute_difference_in_changes_between_members_as_percent_of_their_mean_size": 4.5}, "B2GP-PLYP-D3(BJ) against ωB97M-V": {"on_each_member's_sign": {"agree": 13, "disagree": 1, "too_close_to_tell": 2}, "on_each_pair's_order": {"agree": 115, "disagree": 0, "too_close_to_tell": 5}, "mean_difference": 0.134, "mean_absolute_difference_as_percent_of_the_mean_size": 17.2, "mean_absolute_difference_in_changes_between_members_as_percent_of_their_mean_size": 5.5}, "CCSD(T) against ωB97M-V": {"on_each_member's_sign": {"agree": 12, "disagree": 0, "too_close_to_tell": 2}, "on_each_pair's_order": {"agree": 90, "disagree": 0, "too_close_to_tell": 1}, "mean_difference": 0.0593, "mean_absolute_difference_as_percent_of_the_mean_size": 7.0, "mean_absolute_difference_in_changes_between_members_as_percent_of_their_mean_size": 3.0}}}, {"quantity": "the threshold at 0 K of dissociative ionisation, in eV", "methods_and_checks": ["A threshold is the least energy that an electron has to bring for the parts at rest, with no barrier or resonance calculated, and a negative one means that the step gives out energy. Single points in PySCF, in a triple-zeta basis with diffuse functions (quadruple zeta for CCSD(T)), on ωB97X-D3(BJ) structures, with a shared spin–orbit shift and, unless the value is vertical, zero-point energy. A member may never have been made. Each ion has the lowest form that any start reached. Other isomers weren't searched for, and may lie lower. The check that follows covers only the members that are marked as within it. On 16 measured thresholds of dissociative ionisation (of halomethanes, three hydrides and three carbonyls), ωB97M-V is off by a mean of 0.25 eV (2.1%), which passes the limit of 3% that was set beforehand, as do its trends."], "members": [{"member": "e⁻ + GeHCl2 → GeCl2⁺ + H + 2 e⁻ (X = H)", "ωB97M-V": 11.36, "PBE0-D3(BJ)": 11.32, "r²SCAN-D4": 11.4, "B2GP-PLYP-D3(BJ)": 11.32, "CCSD(T)": 11.45}, {"member": "e⁻ + GeMeCl2 → GeCl2⁺ + CH3 + 2 e⁻ (X = Me)", "ωB97M-V": 11.34, "PBE0-D3(BJ)": 11.34, "r²SCAN-D4": 11.23, "B2GP-PLYP-D3(BJ)": 11.32, "CCSD(T)": 11.41}, {"member": "e⁻ + GeEtCl2 → GeCl2⁺ + C2H5 + 2 e⁻ (X = Et)", "ωB97M-V": 11.24, "PBE0-D3(BJ)": 11.22, "r²SCAN-D4": 11.12, "B2GP-PLYP-D3(BJ)": 11.26, "CCSD(T)": 11.34}, {"member": "e⁻ + GeFCl2 → GeCl2⁺ + F + 2 e⁻ (X = F)", "ωB97M-V": 13.24, "PBE0-D3(BJ)": 13.17, "r²SCAN-D4": 13.33, "B2GP-PLYP-D3(BJ)": 13.24, "CCSD(T)": 13.33}, {"member": "e⁻ + GeCl3 → GeCl2⁺ + Cl + 2 e⁻ (X = Cl)", "ωB97M-V": 12.02, "PBE0-D3(BJ)": 12.06, "r²SCAN-D4": 12.12, "B2GP-PLYP-D3(BJ)": 11.99, "CCSD(T)": 12.04}, {"member": "e⁻ + GeCl2Br → GeCl2⁺ + Br + 2 e⁻ (X = Br)", "ωB97M-V": 11.39, "PBE0-D3(BJ)": 11.54, "r²SCAN-D4": 11.61, "B2GP-PLYP-D3(BJ)": 11.48, "CCSD(T)": 11.48}, {"member": "e⁻ + GeCl2I → GeCl2⁺ + I + 2 e⁻ (X = I)", "ωB97M-V": 10.78, "PBE0-D3(BJ)": 10.97, "r²SCAN-D4": 10.98, "B2GP-PLYP-D3(BJ)": 10.92, "CCSD(T)": 10.87}, {"member": "e⁻ + GeCl2(NH2) → GeCl2⁺ + NH2 + 2 e⁻ (X = NH2, amido)", "ωB97M-V": 11.7, "PBE0-D3(BJ)": 11.68, "r²SCAN-D4": 11.66, "B2GP-PLYP-D3(BJ)": 11.71, "CCSD(T)": 11.78}, {"member": "e⁻ + GeCl2(NMe2) → GeCl2⁺ + NMe2 + 2 e⁻ (X = NMe2, dimethylamido)", "ωB97M-V": 11.28, "PBE0-D3(BJ)": 11.28, "r²SCAN-D4": 11.25, "B2GP-PLYP-D3(BJ)": 11.4, "CCSD(T)": 11.45}, {"member": "e⁻ + GeCl2(NEtMe) → GeCl2⁺ + NEtMe + 2 e⁻ (X = NEtMe, ethylmethylamido)", "ωB97M-V": 11.25, "PBE0-D3(BJ)": 11.26, "r²SCAN-D4": 11.23, "B2GP-PLYP-D3(BJ)": 11.38, "CCSD(T)": 11.44}, {"member": "e⁻ + GeCl2(NEt2) → GeCl2⁺ + NEt2 + 2 e⁻ (X = NEt2, diethylamido)", "ωB97M-V": 11.26, "PBE0-D3(BJ)": 11.25, "r²SCAN-D4": 11.22, "B2GP-PLYP-D3(BJ)": 11.4}, {"member": "e⁻ + GeCl2(OH) → GeCl2⁺ + OH + 2 e⁻ (X = OH, hydroxo)", "ωB97M-V": 12.26, "PBE0-D3(BJ)": 12.22, "r²SCAN-D4": 12.29, "B2GP-PLYP-D3(BJ)": 12.29, "CCSD(T)": 12.38}, {"member": "e⁻ + GeCl2(OMe) → GeCl2⁺ + OCH3 + 2 e⁻ (X = OMe, methoxo)", "ωB97M-V": 11.71, "PBE0-D3(BJ)": 11.64, "r²SCAN-D4": 11.69, "B2GP-PLYP-D3(BJ)": 11.83, "CCSD(T)": 11.91}, {"member": "e⁻ + GeCl2(OEt) → GeCl2⁺ + OEt + 2 e⁻ (X = OEt, ethoxo)", "note": "OEt keeps 1 imaginary mode, of up to 64i cm⁻¹, which pushing the atoms that way didn't remove.", "ωB97M-V": 11.71, "PBE0-D3(BJ)": 11.64, "r²SCAN-D4": 11.69, "B2GP-PLYP-D3(BJ)": 11.85, "CCSD(T)": 11.93}, {"member": "e⁻ + GeCl2(OiPr) → GeCl2⁺ + OiPr + 2 e⁻ (X = OiPr, isopropoxo)", "ωB97M-V": 11.83, "PBE0-D3(BJ)": 11.76, "r²SCAN-D4": 11.8, "B2GP-PLYP-D3(BJ)": 11.96, "CCSD(T)": 12.04}, {"member": "e⁻ + GeCl2(OtBu) → GeCl2⁺ + OtBu + 2 e⁻ (X = OtBu, tert-butoxo)", "ωB97M-V": 11.83, "PBE0-D3(BJ)": 11.76, "r²SCAN-D4": 11.79, "B2GP-PLYP-D3(BJ)": 11.97}], "agreement": {"margin": 0.05, "all methods": {"on_each_member's_sign": {"agree": 16, "disagree": 0}, "on_each_pair's_order": {"agree": 96, "disagree": 6, "too_close_to_tell": 18}}, "PBE0-D3(BJ) against ωB97M-V": {"on_each_member's_sign": {"agree": 16, "disagree": 0}, "on_each_pair's_order": {"agree": 106, "disagree": 0, "too_close_to_tell": 14}, "mean_difference": -0.00562, "mean_absolute_difference_as_percent_of_the_mean_size": 0.5, "mean_absolute_difference_in_changes_between_members_as_percent_of_their_mean_size": 13.4}, "r²SCAN-D4 against ωB97M-V": {"on_each_member's_sign": {"agree": 16, "disagree": 0}, "on_each_pair's_order": {"agree": 103, "disagree": 0, "too_close_to_tell": 17}, "mean_difference": 0.0131, "mean_absolute_difference_as_percent_of_the_mean_size": 0.6, "mean_absolute_difference_in_changes_between_members_as_percent_of_their_mean_size": 18.0}, "B2GP-PLYP-D3(BJ) against ωB97M-V": {"on_each_member's_sign": {"agree": 16, "disagree": 0}, "on_each_pair's_order": {"agree": 99, "disagree": 6, "too_close_to_tell": 15}, "mean_difference": 0.07, "mean_absolute_difference_as_percent_of_the_mean_size": 0.7, "mean_absolute_difference_in_changes_between_members_as_percent_of_their_mean_size": 13.6}, "CCSD(T) against ωB97M-V": {"on_each_member's_sign": {"agree": 14, "disagree": 0}, "on_each_pair's_order": {"agree": 75, "disagree": 0, "too_close_to_tell": 16}, "mean_difference": 0.124, "mean_absolute_difference_as_percent_of_the_mean_size": 1.1, "mean_absolute_difference_in_changes_between_members_as_percent_of_their_mean_size": 11.2}}}, {"quantity": "the threshold at 0 K of dissociative attachment, with the electron on what remains, in eV", "methods_and_checks": ["A threshold is the least energy that an electron has to bring for the parts at rest, with no barrier or resonance calculated, and a negative one means that the step gives out energy. Single points in PySCF, in a triple-zeta basis with diffuse functions (quadruple zeta for CCSD(T)), on ωB97X-D3(BJ) structures, with a shared spin–orbit shift and, unless the value is vertical, zero-point energy. A member may never have been made. Each ion has the lowest form that any start reached. Other isomers weren't searched for, and may lie lower. Thresholds of attachment aren't checked against measurements."], "members": [{"member": "e⁻ + GeHCl2 → GeCl2⁻ + H (X = H)", "ωB97M-V": -0.19, "PBE0-D3(BJ)": -0.18, "r²SCAN-D4": -0.12, "B2GP-PLYP-D3(BJ)": -0.19, "CCSD(T)": -0.14}, {"member": "e⁻ + GeMeCl2 → GeCl2⁻ + CH3 (X = Me)", "ωB97M-V": -0.2, "PBE0-D3(BJ)": -0.17, "r²SCAN-D4": -0.29, "B2GP-PLYP-D3(BJ)": -0.18, "CCSD(T)": -0.19}, {"member": "e⁻ + GeEtCl2 → GeCl2⁻ + C2H5 (X = Et)", "ωB97M-V": -0.31, "PBE0-D3(BJ)": -0.28, "r²SCAN-D4": -0.4, "B2GP-PLYP-D3(BJ)": -0.25, "CCSD(T)": -0.25}, {"member": "e⁻ + GeFCl2 → GeCl2⁻ + F (X = F)", "ωB97M-V": 1.69, "PBE0-D3(BJ)": 1.66, "r²SCAN-D4": 1.82, "B2GP-PLYP-D3(BJ)": 1.73, "CCSD(T)": 1.74}, {"member": "e⁻ + GeCl3 → GeCl2⁻ + Cl (X = Cl)", "ωB97M-V": 0.47, "PBE0-D3(BJ)": 0.55, "r²SCAN-D4": 0.6, "B2GP-PLYP-D3(BJ)": 0.49, "CCSD(T)": 0.45}, {"member": "e⁻ + GeCl2Br → GeCl2⁻ + Br (X = Br)", "ωB97M-V": -0.16, "PBE0-D3(BJ)": 0.03, "r²SCAN-D4": 0.09, "B2GP-PLYP-D3(BJ)": -0.03, "CCSD(T)": -0.12}, {"member": "e⁻ + GeCl2I → GeCl2⁻ + I (X = I)", "ωB97M-V": -0.77, "PBE0-D3(BJ)": -0.54, "r²SCAN-D4": -0.53, "B2GP-PLYP-D3(BJ)": -0.59, "CCSD(T)": -0.72}, {"member": "e⁻ + GeCl2(NH2) → GeCl2⁻ + NH2 (X = NH2, amido)", "ωB97M-V": 0.15, "PBE0-D3(BJ)": 0.18, "r²SCAN-D4": 0.15, "B2GP-PLYP-D3(BJ)": 0.2, "CCSD(T)": 0.19}, {"member": "e⁻ + GeCl2(NMe2) → GeCl2⁻ + NMe2 (X = NMe2, dimethylamido)", "ωB97M-V": -0.27, "PBE0-D3(BJ)": -0.23, "r²SCAN-D4": -0.26, "B2GP-PLYP-D3(BJ)": -0.11, "CCSD(T)": -0.14}, {"member": "e⁻ + GeCl2(NEtMe) → GeCl2⁻ + NEtMe (X = NEtMe, ethylmethylamido)", "ωB97M-V": -0.3, "PBE0-D3(BJ)": -0.25, "r²SCAN-D4": -0.29, "B2GP-PLYP-D3(BJ)": -0.13, "CCSD(T)": -0.15}, {"member": "e⁻ + GeCl2(NEt2) → GeCl2⁻ + NEt2 (X = NEt2, diethylamido)", "ωB97M-V": -0.29, "PBE0-D3(BJ)": -0.25, "r²SCAN-D4": -0.3, "B2GP-PLYP-D3(BJ)": -0.11}, {"member": "e⁻ + GeCl2(OH) → GeCl2⁻ + OH (X = OH, hydroxo)", "ωB97M-V": 0.71, "PBE0-D3(BJ)": 0.71, "r²SCAN-D4": 0.78, "B2GP-PLYP-D3(BJ)": 0.79, "CCSD(T)": 0.79}, {"member": "e⁻ + GeCl2(OMe) → GeCl2⁻ + OCH3 (X = OMe, methoxo)", "ωB97M-V": 0.16, "PBE0-D3(BJ)": 0.14, "r²SCAN-D4": 0.17, "B2GP-PLYP-D3(BJ)": 0.32, "CCSD(T)": 0.32}, {"member": "e⁻ + GeCl2(OEt) → GeCl2⁻ + OEt (X = OEt, ethoxo)", "note": "OEt keeps 1 imaginary mode, of up to 64i cm⁻¹, which pushing the atoms that way didn't remove.", "ωB97M-V": 0.17, "PBE0-D3(BJ)": 0.14, "r²SCAN-D4": 0.17, "B2GP-PLYP-D3(BJ)": 0.34, "CCSD(T)": 0.33}, {"member": "e⁻ + GeCl2(OiPr) → GeCl2⁻ + OiPr (X = OiPr, isopropoxo)", "ωB97M-V": 0.28, "PBE0-D3(BJ)": 0.25, "r²SCAN-D4": 0.29, "B2GP-PLYP-D3(BJ)": 0.46, "CCSD(T)": 0.44}, {"member": "e⁻ + GeCl2(OtBu) → GeCl2⁻ + OtBu (X = OtBu, tert-butoxo)", "ωB97M-V": 0.28, "PBE0-D3(BJ)": 0.25, "r²SCAN-D4": 0.27, "B2GP-PLYP-D3(BJ)": 0.46}], "agreement": {"margin": 0.05, "all methods": {"on_each_member's_sign": {"agree": 15, "disagree": 1}, "on_each_pair's_order": {"agree": 97, "disagree": 5, "too_close_to_tell": 18}}, "PBE0-D3(BJ) against ωB97M-V": {"on_each_member's_sign": {"agree": 15, "disagree": 0, "too_close_to_tell": 1}, "on_each_pair's_order": {"agree": 106, "disagree": 0, "too_close_to_tell": 14}, "mean_difference": 0.0369, "mean_absolute_difference_as_percent_of_the_mean_size": 13.6, "mean_absolute_difference_in_changes_between_members_as_percent_of_their_mean_size": 13.2}, "r²SCAN-D4 against ωB97M-V": {"on_each_member's_sign": {"agree": 15, "disagree": 1}, "on_each_pair's_order": {"agree": 104, "disagree": 0, "too_close_to_tell": 16}, "mean_difference": 0.0456, "mean_absolute_difference_as_percent_of_the_mean_size": 17.7, "mean_absolute_difference_in_changes_between_members_as_percent_of_their_mean_size": 18.4}, "B2GP-PLYP-D3(BJ) against ωB97M-V": {"on_each_member's_sign": {"agree": 15, "disagree": 0, "too_close_to_tell": 1}, "on_each_pair's_order": {"agree": 99, "disagree": 5, "too_close_to_tell": 16}, "mean_difference": 0.111, "mean_absolute_difference_as_percent_of_the_mean_size": 27.8, "mean_absolute_difference_in_changes_between_members_as_percent_of_their_mean_size": 13.4}, "CCSD(T) against ωB97M-V": {"on_each_member's_sign": {"agree": 14, "disagree": 0}, "on_each_pair's_order": {"agree": 75, "disagree": 0, "too_close_to_tell": 16}, "mean_difference": 0.08, "mean_absolute_difference_as_percent_of_the_mean_size": 19.9, "mean_absolute_difference_in_changes_between_members_as_percent_of_their_mean_size": 11.1}}}]}